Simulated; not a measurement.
{"material": "ZrO2 with Ba on 3.12% of the cation sites and compensating vacancies on 1.56% of the O sites, as a (001) film at +3% biaxial strain", "wanted": "its permittivity, stiffness and piezoelectric constants", "series": ["Fluorite oxides with 1 Ba on cation sites and 1 anion vacancy, in a cell of 32 formula units, as a (001) film at +3% strain: the host changes", "ZrO2 with 1 X on cation sites and 1 anion vacancy, in a cell of 32 formula units, as a (001) film at +3% strain: the element X changes", "ZrO2 with 1 Ba on cation sites and 1 anion vacancy, in a cell of 32 formula units, as a (001) film: the strain changes"], "method": "Plane-wave PAW DFT in our DFT code, at 0 K, in a neutral periodic cell of 32 formula units, Zr31BaO63, with a smooth cutoff centred at 570 eV (510 in HSE06). Structures were searched with the learned potential PET-MAD, and relaxed on the forces of r²SCAN+rVV10. The cations are in one fixed quasi-random arrangement. Vacancies and guest anions are on the lowest sites that a search of each stress-free phase found. The search for the tetragonal phase leans against forms in which Hf and Zr lose their eighth bond, so such a form can lie lower. The film is a bulk cell with no surfaces, whose plane is held at this strain from the same composition's stress-free polar phase (positive is tensile). It can stretch and shear out of that plane. The other phases are clamped to that plane, each in the lowest of the orientations that fit it best. One that wasn't found may last in an orientation that fits less well. Values in r²SCAN, PBEsol and LDA are each relaxed again in that functional, on its own lattice. Gaps are between the last filled and the first empty level on four k-points that include Γ, after a search for lower electronic states, and HSE06's are on the r²SCAN+rVV10 structures. Optical permittivities and Born charges are by perturbation theory, on k-points that our DFT code refines. The ions' harmonic response, the stiffness and the Berry phases are by finite differences on the k-point (¼, ¼, ¼).", "definitions": "Permittivities are relative and at fixed strain, stiffnesses are at fixed field, and piezoelectric constants are the proper ones. All are those of one domain, with no part from moving walls, hopping defects or a change of phase. Axes 1, 2 and 3 are x, y and z, which lie along or near each cell's a, b and c. In the polar phase a is the long axis, and c points along the polarisation as counted from the fluorite structure. The tetragonal phase has a cell like the fluorite's, and its fourfold axis is that of its largest shift, which is usually a. d33f is along the normal of the film, with the plane across it clamped. A mean is a third of the trace. Stiffnesses are the slopes of the stress in the strained state, and C13 is that of σ3. The effective polar frequency is that at which one vibration with all the Born charges' strength would give the ions' part of the permittivity. The shifts are means along axis 3, for a field or a strain along it, and linearity is tested only there. Coordinations are Hoppe's effective ones.", "known_errors": ["Mean errors of r²SCAN+rVV10 against measurements at room temperature, with marks that were set beforehand: monoclinic and polar fluorites' static permittivity, 17% on 4 values (mark 25%); bulk yttria-stabilised zirconia's static permittivity, 21% on 4 values (mark 20%) and 44% on 1 change with doping, which misses; doped tetragonal and cubic films' static permittivity, 41% on 6 values (mark 25%), which misses; yttria-stabilised zirconia's optical permittivity, 9% on 1 value (mark 10%).", "For HfO2 and its alloys alone, the sizes were off by these amounts: static permittivity −31 to +145% (8 values).", "For ZrO2 and its alloys alone, the sizes were off by these amounts: static permittivity −11 to +27% (6 values); optical permittivity +9% (1 value).", "Laboratories differ by up to about half on these permittivities. Stiffnesses, piezoelectric constants, strained films and uncompensated vacancies weren't checked against measurements.", "Against denser k-meshes, in one or two doped cells, the semilocal permittivities, stiffnesses and e33 moved by 0.2% at most, and the shears' e by under 2%, but the one k-point splits tetragonal HfO2's two equal principal values by up to 6%.", "In 16 polar cells VASP, along our DFT code's patterns of shifts, differed on average by 2.9% in the ions' part of ε33, 3.7% in e33 and 0.6% in C33.", "In 3 doped hafnias, the standard deviation between two or three quasi-random arrangements was 0 to 2% in the monoclinic phase's mean static permittivity, 1 to 5% in the polar one's, 18 to 39% in the tetragonal one's and 7 to 43% in e33.", "In 5 doped zirconias, the standard deviation between two or three quasi-random arrangements was 0 to 1% in the monoclinic phase's mean static permittivity, 1 to 10% in the polar one's, 2 to 7% in the tetragonal one's and 3 to 32% in e33."], "doubts": ["Some of these results are doubtful; see the notes after them."], "phases": {"polar orthorhombic (Pca2₁)": {"mean_static_permittivity": {"r²SCAN+rVV10": 30.0, "PBEsol": 31.9, "LDA": 28.9}, "static_permittivity_normal_to_the_film": {"r²SCAN+rVV10": 31.9, "PBEsol": 33.3, "LDA": 29.9}, "static_permittivity_11_22_33": {"r²SCAN+rVV10": [23.2, 34.9, 31.9], "PBEsol": [24.8, 37.5, 33.3], "LDA": [24.0, 32.7, 29.9]}, "mean_optical_permittivity": {"r²SCAN+rVV10": 4.99, "PBEsol": 5.44, "LDA": 5.45}, "e33_C_per_m2": {"r²SCAN+rVV10": -2.55, "PBEsol": -2.53, "LDA": -2.53}, "e31_C_per_m2": {"r²SCAN+rVV10": -4.09, "PBEsol": -4.1, "LDA": -3.05}, "e32_C_per_m2": {"r²SCAN+rVV10": -2.81, "PBEsol": -2.82, "LDA": -2.45}, "e15_C_per_m2": {"r²SCAN+rVV10": -0.79, "PBEsol": -0.84, "LDA": -0.64}, "e24_C_per_m2": {"r²SCAN+rVV10": 0.29, "PBEsol": 0.31, "LDA": 0.43}, "d33f_pm_per_V": {"r²SCAN+rVV10": -8.67, "PBEsol": -9.14, "LDA": -8.35}, "C11_C22_C33_GPa": {"r²SCAN+rVV10": [129, 300, 306], "PBEsol": [126, 288, 294], "LDA": [220, 317, 307]}, "C23_C13_C12_GPa": {"r²SCAN+rVV10": [88, 34, 11], "PBEsol": [86, 36, 12], "LDA": [96, 69, 54]}, "C44_C55_C66_GPa": {"r²SCAN+rVV10": [72, 42, 74], "PBEsol": [68, 37, 71], "LDA": [76, 59, 86]}, "gap_eV": {"r²SCAN+rVV10": 3.99, "PBEsol": 3.51, "LDA": 3.42, "HSE06": 5.06}, "lattice_constants_A": {"r²SCAN+rVV10": [5.45, 5.214, 5.03], "PBEsol": [5.434, 5.204, 5.015], "LDA": [5.389, 5.168, 4.963]}, "no_value": {"r²SCAN": "It relaxed to a structure nearer to the monoclinic phase. It ended 0.15 Å rms from the pure monoclinic phase, with 0 atoms over 0.7 Å from its sites, and 18% of the way to the tetragonal phase."}, "what_explains_them_in_r²SCAN+rVV10": {"angles_deg": [90.1, 89.9, 90.0], "volume_per_cation_site_A3": 35.73, "density_g_per_cm3": 5.77, "by_element": {"Ba": {"coordination": 7.0, "bond_A": 2.63, "bader_charge_e": 1.54, "mean_born_charge_e": 2.83, "shift_against_O_pm_per_MV_per_cm": 0.78, "shift_against_O_pm_per_percent_of_strain": -2.73}, "Zr": {"coordination": 6.2, "bond_A": 2.15, "bader_charge_e": 2.68, "mean_born_charge_e": 5.35, "shift_against_O_pm_per_MV_per_cm": 1.22, "shift_against_O_pm_per_percent_of_strain": -1.71}, "O": {"coordination": 3.1, "bond_A": 2.152, "bader_charge_e": -1.35, "mean_born_charge_e": -2.68}}, "mean_stress_in_the_plane_GPa": 9.9, "anions'_mean_polar_shift_A": 0.237, "vacancies'_and_guest_anions'_sites": [{"what": "anion vacancy", "bonded_sites": ["Ba", "Zr", "Zr"], "nearest_dopant_A": 2.1}], "effective_polar_frequency_per_cm": 265, "ions'_part_of_the_permittivity_33": {"linear": 27.0, "between fields of ±1 MV/cm": 27.0}, "with_the_ions_clamped": {"e33_C_per_m2": 0.53, "C33_GPa": 383}, "ions'_part_of_e33_C_per_m2": {"linear": -3.08, "between strains of ±0.5%": -3.09}}}, "tetragonal (P4₂/nmc)": {"not_found": "It distorted past our own limits for counting it as that phase. It ended 0.43 Å rms from the pure tetragonal phase, with 10 atoms over 0.7 Å from its sites, and 35% of the way to the antipolar phase."}, "monoclinic (P2₁/c)": {"orientation": "It has its long axis (when stress-free) in the film's plane and its twofold axis in the film's plane.", "mean_static_permittivity": {"r²SCAN+rVV10": 20.5, "r²SCAN": 21.1, "PBEsol": 21.5, "LDA": 20.1}, "static_permittivity_normal_to_the_film": {"r²SCAN+rVV10": 22.2, "r²SCAN": 22.7, "PBEsol": 23.3, "LDA": 21.9}, "static_permittivity's_principal_values": {"r²SCAN+rVV10": [17.5, 21.7, 22.4], "r²SCAN": [18.1, 22.4, 23.0], "PBEsol": [18.4, 22.6, 23.4], "LDA": [17.2, 21.1, 22.0]}, "mean_optical_permittivity": {"r²SCAN+rVV10": 4.83, "r²SCAN": 4.81, "PBEsol": 5.25, "LDA": 5.24}, "gap_eV": {"r²SCAN+rVV10": 4.14, "r²SCAN": 4.17, "PBEsol": 3.62, "LDA": 3.59, "HSE06": 5.22}, "lattice_constants_A": {"r²SCAN+rVV10": [5.45, 5.214, 5.125], "r²SCAN": [5.467, 5.227, 5.141], "PBEsol": [5.434, 5.204, 5.12], "LDA": [5.389, 5.168, 5.079]}, "what_explains_them_in_r²SCAN+rVV10": {"angles_deg": [90.2, 99.4, 90.0], "volume_per_cation_site_A3": 35.93, "density_g_per_cm3": 5.739, "by_element": {"Ba": {"coordination": 5.8, "bond_A": 2.549, "bader_charge_e": 1.55, "mean_born_charge_e": 2.9, "shift_against_O_pm_per_MV_per_cm": 0.93}, "Zr": {"coordination": 6.5, "bond_A": 2.142, "bader_charge_e": 2.68, "mean_born_charge_e": 5.28, "shift_against_O_pm_per_MV_per_cm": 0.68}, "O": {"coordination": 3.3, "bond_A": 2.146, "bader_charge_e": -1.34, "mean_born_charge_e": -2.64}}, "mean_stress_in_the_plane_GPa": 3.0, "vacancies'_and_guest_anions'_sites": [{"what": "anion vacancy", "bonded_sites": ["Ba", "Zr", "Zr"], "nearest_dopant_A": 2.1}], "effective_polar_frequency_per_cm": 333, "ions'_part_of_the_permittivity_33": {"linear": 17.3, "between fields of ±1 MV/cm": 17.3}}}}, "changes": {"from": "ZrO2 with Ba on 3.12% of the cation sites and compensating vacancies on 1.56% of the O sites, as a (001) film at 0% biaxial strain", "the polar phase's static permittivity normal to the film": {"r²SCAN+rVV10": 4.2, "PBEsol": 4.8, "LDA": 3.1, "methods_agree_on_the_sign": "yes"}, "the polar phase's e33, in C/m²": {"r²SCAN+rVV10": -0.94, "PBEsol": -1.01, "LDA": -0.72, "methods_agree_on_the_sign": "yes"}, "the polar phase's d33 with its plane clamped, in pm/V": {"r²SCAN+rVV10": -4.07, "PBEsol": -4.66, "LDA": -3.17, "methods_agree_on_the_sign": "yes"}}, "r²SCAN+rVV10_structure_of_the_polar_phase": {"cell_A": [[10.9, 0.0, 0.0], [0.0, 10.428, 0.0], [0.024, -0.024, 10.059]], "fractional_positions": {"Ba": "0.0086 0.0232 0.0163", "Zr": "0.9830 0.9917 0.4964; 0.0130 0.7605 0.7549; 0.0140 0.7504 0.2442; 0.9800 0.4887 0.9937; 0.9811 0.5020 0.5037; 0.0148 0.2592 0.7421; 0.0075 0.2692 0.2726; 0.7688 0.9927 0.7502; 0.7595 0.9909 0.2503; 0.7407 0.7590 0.0029; 0.7344 0.7587 0.5001; 0.7620 0.4928 0.7501; 0.7619 0.4932 0.2484; 0.7272 0.2543 0.9965; 0.7284 0.2517 0.4978; 0.4872 0.9888 0.9989; 0.4826 0.9901 0.5016; 0.5182 0.7562 0.7519; 0.5138 0.7547 0.2505; 0.4887 0.4957 0.9992; 0.4851 0.4946 0.4968; 0.5133 0.2555 0.7480; 0.5104 0.2548 0.2507; 0.2641 0.9860 0.7546; 0.2643 0.9870 0.2548; 0.2402 0.7487 0.9950; 0.2303 0.7547 0.4992; 0.2666 0.4951 0.7440; 0.2619 0.4884 0.2479; 0.2526 0.2607 0.9882; 0.2360 0.2511 0.4981", "O": "0.8575 0.8552 0.8704; 0.8937 0.8624 0.6255; 0.8537 0.8656 0.3811; 0.8794 0.8391 0.1338; 0.9296 0.5933 0.8259; 0.8166 0.5976 0.5769; 0.9268 0.5929 0.3280; 0.8148 0.5854 0.0740; 0.8524 0.3612 0.8768; 0.8941 0.3678 0.6266; 0.8561 0.3588 0.3773; 0.8987 0.3524 0.1263; 0.9186 0.1067 0.7995; 0.8129 0.0907 0.5619; 0.9321 0.0925 0.3111; 0.7953 0.0989 0.0810; 0.6109 0.8894 0.8777; 0.6417 0.8871 0.6266; 0.6043 0.8864 0.3769; 0.6392 0.8875 0.1268; 0.6791 0.6526 0.8274; 0.5673 0.6535 0.5764; 0.6789 0.6523 0.3268; 0.5688 0.6544 0.0779; 0.6048 0.3885 0.8741; 0.6433 0.3852 0.6259; 0.6050 0.3871 0.3755; 0.6413 0.3856 0.1266; 0.6719 0.1522 0.8245; 0.5642 0.1525 0.5754; 0.6726 0.1528 0.3261; 0.5528 0.1560 0.0751; 0.3660 0.8576 0.8791; 0.3916 0.8625 0.6304; 0.3567 0.8561 0.3798; 0.3974 0.8648 0.1297; 0.4298 0.5979 0.8285; 0.3190 0.5963 0.5753; 0.4280 0.5903 0.3224; 0.3178 0.5867 0.0758; 0.3631 0.3633 0.8674; 0.3956 0.3616 0.6196; 0.3542 0.3568 0.3701; 0.3941 0.3599 0.1199; 0.4210 0.0996 0.8333; 0.3154 0.0940 0.5799; 0.4244 0.0929 0.3283; 0.2920 0.0900 0.0775; 0.1265 0.8745 0.8701; 0.1395 0.8921 0.6222; 0.1037 0.8840 0.3743; 0.1565 0.8606 0.1365; 0.1778 0.6441 0.8276; 0.0679 0.6556 0.5814; 0.1793 0.6460 0.3326; 0.0712 0.6358 0.0815; 0.1093 0.3818 0.8821; 0.1484 0.3834 0.6285; 0.1067 0.3949 0.3826; 0.1449 0.3481 0.1335; 0.1712 0.1469 0.8351; 0.0643 0.1601 0.5655; 0.1724 0.1494 0.3246"}}, "notes_on_the_results": {"doubts": ["The polar phase's softest strain has a modulus of 37 GPa in r²SCAN+rVV10, 32 GPa in PBEsol and 53 GPa in LDA, so the constants d that involve it are uncertain."]}, "run_times": ["one phase's search with PET-MAD, and its r²SCAN+rVV10 relaxations in our DFT code, 3 runs (95 atoms): 400 to 775 s each on 4 vCPUs (AMD EPYC).", "one phase's search with PET-MAD, and its r²SCAN+rVV10 relaxations in our DFT code, 3 runs (95 atoms): 798 to 1,360 s each on 8 vCPUs (AMD EPYC).", "one phase's r²SCAN+rVV10 relaxations in our DFT code as a clamped film, with starts and steps from PET-MAD, 3 runs (95 atoms): 124 to 248 s each on 8 vCPUs (AMD EPYC, Intel Xeon).", "r²SCAN+rVV10 relaxations and responses to fields and strains, for 2 phases, in our DFT code (95 atoms): 4,847 s on 16 vCPUs (Intel Xeon).", "the phases relaxed again in r²SCAN, in our DFT code, with steps from PET-MAD (95 atoms): 222 s on 8 vCPUs (Intel Xeon).", "r²SCAN relaxations and responses to fields and strains, for 1 phase, in our DFT code (95 atoms): 515 s on 16 vCPUs (Intel Xeon).", "the phases relaxed again in PBEsol, in our DFT code, with steps from PET-MAD (95 atoms): 244 s on 8 vCPUs (Intel Xeon).", "PBEsol relaxations and responses to fields and strains, for 2 phases, in our DFT code (95 atoms): 1,438 s on 16 vCPUs (Intel Xeon).", "the phases relaxed again in LDA, in our DFT code, with steps from PET-MAD (95 atoms): 123 s on 8 vCPUs (Intel Xeon).", "LDA relaxations and responses to fields and strains, for 2 phases, in our DFT code (95 atoms): 660 s on 16 vCPUs (AMD EPYC).", "HSE06 single points in our DFT code, with a search for lower electronic states (95 atoms): 405 s on 16 vCPUs (AMD EPYC)."]}